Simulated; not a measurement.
{"step": "SiH3CH3* → SiH2CH3* + H*", "covered_by": "CH3*, 6 in the cell, or 4.8 a nm²", "face": "tetragonal WSi₂(112)", "about": "Part of a network of reactions for the thermal atomic layer deposition of WSi2 on itself. The slab was cut from the crystal at rev-vdW-DF2's lattice (a = 3.226, c = 7.858 Å), and is 8.4 Å thick, with its lowest 57% of atoms held and Si outermost. In rev-vdW-DF2 it had the lowest surface energy of 19 endings of 9 low-index faces that aren't polar, each in its smallest cell, at chemical potentials midway between those of the film's equilibria with its two neighbouring solids. In rev-vdW-DF2's tests of this slab with Cl, CO and an adatom, a finer k-mesh than the energies' moved an energy of adsorption by up to 0.005 eV (0.3%), a wider cell (where the site was the same) by 0.04 eV (2.4%), and more held layers by 0.09 eV (5.5%), where the percentages are of those energies' mean size. Its outer atoms shift off their symmetric places, in patterns that lie within 0.02 eV a cell of one another. The film is taken to be this form of the crystal, though it may grow in another, or be amorphous.", "method": "Plane-wave PAW DFT in our DFT code. rev-vdW-DF2 made the structures and vibrations, from starts that learned potentials proposed, and r²SCAN+rVV10, optB88-vdW and RPBE are single points on those structures. optB88-vdW is close kin to rev-vdW-DF2, so their agreement shows little. RPBE has no dispersion, so it binds large fragments too weakly, to the slab and to each other. A star marks what is adsorbed. Energies are electronic, with no zero-point energy unless they say so. PET-MAD ran with D3 dispersion. The slab is W24Si60, with its lowest 48 atoms held, in a cell of 1.24 nm² by 25 Å, with a dipole correction. Its k-mesh is 2×2 shifted for structures and 3×3 for energies, which are extrapolated from a Gaussian smearing of 0.2 eV. Each energy had a search for lower electronic states. rev-vdW-DF2's also tested for a magnet, and the other methods have spin only where it found one. In a bond or a structure the slab's atoms are marked (s) and the layer's (l), and z is from the slab's highest atom under the layer alone. Atoms count as bonded within 1.22 times the sum of their covalent radii plus 0.1 Å, and hollows of different stacking aren't told apart. Wavenumbers are with the slab held still, so by the reduced mass the stretch of a bond to one of its atoms is too low, by up to about half where that atom is much the lighter. The layer is held still too, so the stretch of a heavy atom's bond to one of its light atoms can be several times too low. The layer's copies are spectators, and whatever the equation names is added to them. Every structure has that same count, which stay whole on the slab but are arranged anew, and its energy is taken against the layer alone, as its own search arranged it, which needn't be the lowest way. What is added can squeeze the spectators into the rest of a small cell, which can cost more than on a wide face at this coverage. Only a metal atom that is added, bare or in a complex, may bond to spectators, and not if one of its ligands is their like. Any other bond to one counts as another species, and so as another step. Whether such a layer would form, or last at a process's temperature, isn't tested here. Each reactant and product is at its lowest found, in a cell of its own with the whole layer. But SiH3CH3* was sought by landing the free molecule, so a lower form may lie behind a barrier. A path may pass through such a form, and the values still count from the given one.", "the_layer_alone_in_rev-vdW-DF2": {"copies_by_their_bonds": {"C to 1 Si": 6}}, "search": "The learned potential PET-MAD began 18 scans and 40 guesses with the bonds half made, tried tops in 64 further arrangements of the spectators, and refined the lowest. DFT tried 2 of its lowest paths, and a lower one may exist. Moves between sites, of the spectators too, are taken to be faster than the step.", "known_errors": ["Against 15 barriers of small molecules on Ru, Rh, Ir and NiAl, derived from measurements (three are those of functionals that match molecular beams, one of them RPBE), the mean absolute error was 0.41 eV (46% of the mean size) in rev-vdW-DF2, 0.50 (55%) in r²SCAN+rVV10, 0.35 (39%) in optB88-vdW and 0.16 (18%) in RPBE. On average rev-vdW-DF2 put the 7 from the gas 0.56 eV (77%) too low, the 5 splittings on the surface 0.29 eV (31%) too low and the 3 recombinations 0.28 eV (22%) too high. In rev-vdW-DF2, 29 differences between them of over 0.2 eV (0.87 on average) were 58% off, and 86% had the right sign. So rev-vdW-DF2 missed our pass mark (0.2 eV and 25%, with differences under 50% off and 85% right in sign). RPBE met it. Trends between faces are barely tested. No measured case had a halogen, a precursor or a large ligand, or was on Mo or a silicide.", "That check is of clean faces. Among spectators only two values were checked, water's binding among O on Ru and CO's barrier to burning among O on Rh (with 0.44 of a layer, against the measured 0.5), and the mean absolute error was 0.18 eV (20% of the mean size) in rev-vdW-DF2, 0.33 (37%) in r²SCAN+rVV10, 0.18 (21%) in optB88-vdW and 0.27 (30%) in RPBE. These are too few for a pass.", "A lower arrangement may exist. A fragment that is no step's reactant has seldom had such a start.", "Of 161 random states and tops on covered faces, a search twice as long from another seed found one lower by over 0.1 eV for 29 (18%), by 1.12 eV at most, and only a higher one for 25. It found one for 1 of the 2 that had none.", "In 14 random cases with no spin in the narrower cells, VASP's r²SCAN+rVV10 gave the saddles' heights over their two ends within 0.008 eV of this program's on average (1.0% of their mean size), and 0.04 eV at worst."], "outcome": "The top is a saddle that was converged on DFT's forces, with a negative curvature along its mode. DFT relaxations from its two sides gave the structures before and after it. Those could stop at 0.05 eV/Å, so either may be a shelf and no true minimum. It's the highest point of a path of several stages, not all of which DFT followed.", "top_above_the_reactants_eV": {"covered": {"rev-vdW-DF2": 0.85, "r²SCAN+rVV10": 0.77, "optB88-vdW": 0.9, "RPBE": 1.76, "range": "0.99 eV, 93% of their mean size (0.13 eV without RPBE)"}, "clean": {"rev-vdW-DF2": 0.33, "r²SCAN+rVV10": 0.34, "optB88-vdW": 0.42, "RPBE": 0.47}}, "top_above_the_free_molecule_eV": {"covered": {"rev-vdW-DF2": 0.63, "r²SCAN+rVV10": 0.53, "optB88-vdW": 0.59, "RPBE": 1.92, "range": "1.39 eV, 151% of their mean size (0.10 eV without RPBE)", "signs": "agree"}, "clean": {"rev-vdW-DF2": 0.01, "r²SCAN+rVV10": 0.02, "optB88-vdW": 0.04, "RPBE": 0.62}}, "top_above_the_products_eV": {"covered": {"rev-vdW-DF2": 1.19, "r²SCAN+rVV10": 1.22, "optB88-vdW": 1.11, "RPBE": 1.25, "range": "0.14 eV, 12% of their mean size (0.11 eV without RPBE)"}, "clean": {"rev-vdW-DF2": 1.5, "r²SCAN+rVV10": 1.68, "optB88-vdW": 1.57, "RPBE": 1.67}}, "reaction_energy_eV": {"covered": {"rev-vdW-DF2": -0.34, "r²SCAN+rVV10": -0.45, "optB88-vdW": -0.22, "RPBE": 0.51, "range": "0.96 eV, 253% of their mean size (0.23 eV without RPBE)", "signs": "differ, but only by RPBE's"}, "clean": {"rev-vdW-DF2": -1.17, "r²SCAN+rVV10": -1.35, "optB88-vdW": -1.15, "RPBE": -1.19}}, "rise_of_the_top_from_the_clean_face_eV": {"rev-vdW-DF2": 0.62, "r²SCAN+rVV10": 0.52, "optB88-vdW": 0.55, "RPBE": 1.3, "range": "0.78 eV, 104% of their mean size (0.10 eV without RPBE)", "signs": "agree"}, "rates": {"about": "By transition-state theory, at kT/h over the highest in free energy of the top and the two sides, with no tunnelling, diffusion or count of equivalent paths. Where two fragments meet, a constant is per site, and is to be multiplied by both coverages. The adsorbate's atoms vibrate harmonically on a rigid slab, with imaginary modes and those under 50 cm⁻¹ raised to that, which understates the entropy of what is loosely bound. They leave out the layer's own vibrations and the entropy of its arrangements.", "°C": [200, 300, 400], "forward": {"rev-vdW-DF2_zero_point_change_to_the_top_eV": -0.07, "rev-vdW-DF2_prefactor_over_the_top_at_300_°C_per_s": "1.8e+11", "log10_rate_constant_per_s": {"rev-vdW-DF2": [2.9, 4.3, 5.4], "r²SCAN+rVV10": [3.8, 5.1, 6.0], "optB88-vdW": [2.4, 3.9, 5.0], "RPBE": [-6.8, -3.6, -1.4], "range": [10.6, 8.7, 7.4], "range_without_RPBE": [1.4, 1.2, 1.0]}}, "backward": {"rev-vdW-DF2_zero_point_change_to_the_top_eV": -0.05, "rev-vdW-DF2_prefactor_over_the_top_at_300_°C_per_s": "2.4e+13", "log10_rate_constant_per_s": {"rev-vdW-DF2": [1.1, 3.3, 4.9], "r²SCAN+rVV10": [0.8, 3.1, 4.7], "optB88-vdW": [1.9, 4.0, 5.4], "RPBE": [0.5, 2.8, 4.5], "range": [1.4, 1.2, 0.9], "range_without_RPBE": [1.1, 0.9, 0.7]}}, "from_the_gas": {"about": "Of an ideal gas that is trapped at every collision, and then either leaves or takes this step, on 15 sites a nm². It assumes a free way to where the path begins, which may be a ready hole in the layer, so the real chance may be orders of magnitude lower.", "collisions_per_site_and_s_at_10_Pa": [12000.0, 11000.0, 10000.0], "log10_chance_per_collision_if_the_way_in_is_free": {"rev-vdW-DF2": [-10.3, -9.1, -8.1], "r²SCAN+rVV10": [-9.3, -8.2, -7.4], "optB88-vdW": [-9.9, -8.7, -7.9], "RPBE": [-24.1, -20.4, -17.8], "range": [14.8, 12.2, 10.4], "range_without_RPBE": [1.0, 0.9, 0.7]}}}, "in_rev-vdW-DF2": {"apart": {"SiH3CH3*": "it lies clear of the slab", "SiH2CH3*": "Si to 1 Si and 1 W; H to 1 Si", "H*": "H to 1 W"}, "along_the_path": {"before": {"eV_against_the_top_on_the_structures_mesh": -0.08, "parting_Si5–H7_Å": 1.75, "bonded": "Si to 1 Si and 1 W; H to 1 W"}, "top": {"eV_against_the_top_on_the_structures_mesh": 0.0, "parting_Si5–H7_Å": 2.02, "bonded": "Si to 1 Si and 1 W; H to 1 Si and 1 W"}, "after": {"eV_against_the_top_on_the_structures_mesh": -0.1, "parting_Si5–H7_Å": 2.43, "bonded": "Si to 1 Si and 1 W; H to 1 Si and 1 W"}}, "at_the_top": {"bonds_to_the_slab_Å": {"Si5–W(s)": [2.69], "Si5–Si(s)": [2.78], "H7–W(s)": [1.77], "H7–Si(s)": [1.9]}, "own_bonds_Å": {"C1–H2": 1.1, "C1–H3": 1.1, "C1–H4": 1.1, "C1–Si5": 1.91, "Si5–H6": 1.51, "Si5–H8": 1.51}, "bader_charge_e": -0.43, "bader_charges_e": {"C1": -0.69, "H2": 0.0, "H3": 0.01, "H4": 0.01, "Si5": 1.96, "H6": -0.66, "H7": -0.41, "H8": -0.65}, "work_function_eV": {"the_layer_alone": 4.12, "with_it": 4.09}, "wavenumbers_cm-1": "257i 83 101 133 143 166 259 455 583 646 684 702 822 842 941 1226 1405 1412 1729 2021 2037 2937 3008 3027", "to_the_nearest_spectators_Å": ["H3–H(l) 2.38", "H3–H(l) 2.41", "H7–C(l) 2.59"], "structure_Å": "C1 0.00 0.00 2.48; H2 -0.11 1.00 2.05; H3 -1.01 -0.41 2.64; H4 0.48 0.10 3.47; Si5 1.01 -1.16 1.37; H6 0.40 -2.53 1.53; H7 2.24 0.07 0.34; H8 2.36 -1.36 2.03; W(s) 1.41 -0.34 -1.17; Si(s) -0.96 -1.33 -0.58; Si(s) 2.77 1.87 0.07; H(l) -2.33 -2.36 2.27; H(l) -2.66 1.31 2.37; C(l) 2.89 1.99 1.96"}}, "notes": ["The two faces' tops are bound in unlike ways, so their difference includes a change of path.", "In RPBE the reactant lies above the free molecule at this structure, so barriers and rates from that state mean little there."], "doubts": ["Some of these results are doubtful; see the notes after them."], "notes_on_the_results": {"doubts": ["SiH2CH3*, with the layer, moves an atom of the slab by about 1.33 Å, so it doesn't simply lie on the face as that was cut.", "In rev-vdW-DF2 1 of 5 starts of SiH2CH3* on the clean face didn't stay as they were. The lowest of those became SiHCH3* + H*, 0.37 eV below the given state, which may be short-lived.", "The top, with the layer, moves an atom of the slab by about 1.23 Å, so it doesn't simply lie on the face as that was cut.", "In rev-vdW-DF2 the minimum just after the top is shallow, and lies about 1.09 eV above the products' own states. The way on from there wasn't followed, so the barrier may be too low."]}, "run_times": ["a search for a fragment's layers with the learned potential PET-MAD (156 atoms): 7,983 s on 16 vCPUs (AMD EPYC).", "anneals by molecular dynamics, and relaxations with a learned potential, and not DFT (108 atoms): 103 s on one shared H100.", "relaxations with a learned potential, and not DFT (108 atoms): 1 s on one shared H100.", "rev-vdW-DF2 relaxation of a slab in our DFT code, 2 runs (108 atoms): 119 to 124 s each on 16 vCPUs (AMD EPYC).", "rev-vdW-DF2 single point on a slab in our DFT code, with a search for lower electronic states, 3 runs (108 to 116 atoms): 27 to 744 s each on 16 vCPUs (AMD EPYC, Intel Xeon).", "a search for a fragment's poses with the learned potential PET-MAD (92 atoms): 195 s on 16 vCPUs (AMD EPYC).", "a search for a step's saddles with the learned potential PET-MAD, 2 runs (92 to 116 atoms): 1,197 to 2,446 s each on 16 vCPUs (AMD EPYC, Intel Xeon).", "a search for a fragment's poses among spectators with the learned potential PET-MAD (116 atoms): 466 s on 16 vCPUs (AMD EPYC).", "rev-vdW-DF2 search for a saddle and its ends in our DFT code, with the learned potential PET-MAD choosing the steps (116 atoms): 2,058 s on 16 vCPUs (Intel Xeon).", "r²SCAN+rVV10 single point on a slab in our DFT code, with a search for lower electronic states, 2 runs (108 to 116 atoms): 113 to 169 s each on 16 vCPUs (AMD EPYC).", "optB88-vdW single point on a slab in our DFT code, with a search for lower electronic states, 2 runs (108 to 116 atoms): 63 to 83 s each on 16 vCPUs (AMD EPYC, Intel Xeon).", "RPBE single point on a slab in our DFT code, with a search for lower electronic states, 2 runs (108 to 116 atoms): 45 to 46 s each on 16 vCPUs (AMD EPYC, Intel Xeon).", "rev-vdW-DF2 force constants of an adsorbate by finite differences in our DFT code, 2 runs (116 atoms): 315 to 942 s each on 16 vCPUs (AMD EPYC, Intel Xeon)."]}